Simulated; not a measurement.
{"formula": "RbKPdS2", "space_group": "Imm2", "property": "Bader charges", "method": {"name": "r²SCAN+rVV10, with Bader's analysis of the density", "program": "our DFT code", "known_error": "In our tests on over 100 crystals, our DFT code's and VASP's mean charges of an element differed by 0.01 e in the median, and by about 0.3 e at most, in perchlorates, where our DFT code's match a calculation with all the electrons."}, "notes": ["A Bader charge is not an oxidation state: in a salt it's usually smaller, and in an alloy it also counts how the atoms share the space.", "Our own script averages the atoms' charges, and gives any maximum of the density on a bond between two like atoms of a non-metal or metalloid to those atoms.", "The remaining notes are on the crystal's structure and ground state.", "The gap in r²SCAN+rVV10 is typically 20 to 30% too narrow, by our tests."], "structure": {"cell": {"a": 3.62, "b": 7.207, "c": 9.52}, "sites": [["Rb", "2a", 0, 0, 0], ["K", "2a", 0, 0, 0.382], ["Pd", "2b", 0, 0.5, 0.1892], ["S", "4d", 0, 0.2145, 0.6897]], "relaxed_in": "r²SCAN+rVV10", "starting_structure": "a calculated one from the Open Quantum Materials Database"}, "values": {"mean_charges_e": {"Rb": 0.78, "K": 0.8, "Pd": 0.22, "S": -0.9}, "mean_basin_volumes_Å3": {"Rb": 25.3, "K": 21.1, "Pd": 21.1, "S": 28.3}}, "ground_state": {"method": "r²SCAN+rVV10", "program": "our DFT code", "energy_above_hull_meV_per_atom": 7, "magnetic_order": "none"}, "run_times": {"this_property": ["Our DFT code, r²SCAN+rVV10 single point with Bader charges (5 atoms, 288 k-points): 7 s on 4 vCPUs (AMD EPYC)."]}}